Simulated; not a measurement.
{"formula": "MnIr3", "space_group": "Pmmn", "property": "magnetic ground state among collinear orders", "method": {"name": "r²SCAN", "program": "dft", "known_error": "On metals of V to Ni other than oxides and halides in our tests, it told rightly whether a magnet has a net moment or is an antiferromagnet in 82 of 96, made strong magnets' net moments 14% too large on average, and gave moments to 13 of 22 that have no magnetic order. Its competing phases and elements may have used any of our builds. Put on one zero, their energies agreed within 0.13 meV per atom in nine of ten, but about one magnetic run in fifty ended in another state."}, "notes": ["The moments are spins alone, and a site's is that within a sphere whose radius is about 0.4 of its atom's shortest bond.", "A label such as Ir1 counts that element's sites, in the structure's order.", "The values with spin–orbit coupling rest on a further run, with no atom moved and the spins started along c. All the others leave it out.", "Plain r²SCAN's moments in the antiferromagnetic metals that we tested were about right where the measured ones are large, but 1 to 2 μB too high where those are about 2 μB or less. Plain r²SCAN also gives moments, small or large, to many metals that have no magnetic order."], "caution": "Some of these results are doubtful; see the notes after them.", "values": {"magnetic_order": "antiferromagnetic", "kind_of_order_is_decided_in_this_method": true, "net_moment_μB_per_formula_unit": 0.0, "site_moments_μB": {"Mn": [3.4, -3.4], "Ir1": [0.07, -0.07], "Ir2": [0.11, -0.11]}, "with_spin_orbit": {"sizes_of_spin_moments_μB": {"Mn": 3.39}}, "without_it_on_the_same_k_points": {"sizes_of_spin_moments_μB": {"Mn": 3.4}}, "list_of_orders": [{"order": "the ground state's order (spins opposed in none of the Mn–Mn pairs at 3.82 Å, all at 4.68 Å and all at 4.70 Å)", "energy_meV_per_magnetic_atom": -145}, {"order": "spins opposed in half of the Mn–Mn pairs at 3.82 Å, half at 4.68 Å and all at 4.70 Å", "energy_meV_per_magnetic_atom": -136}, {"order": "spins opposed in half of the Mn–Mn pairs at 3.82 Å, half at 4.68 Å and none at 4.70 Å", "energy_meV_per_magnetic_atom": -134}, {"order": "spins opposed in half of the Mn–Mn pairs at 3.82 Å, half at 4.68 Å and half at 4.70 Å", "energy_meV_per_magnetic_atom": -128}, {"order": "spins opposed in all of the Mn–Mn pairs at 3.82 Å, none at 4.68 Å and all at 4.70 Å", "energy_meV_per_magnetic_atom": -100}, {"order": "parallel spins", "energy_meV_per_magnetic_atom": 0}]}, "structure": {"origin_choice": 2, "cell": {"a": 4.351, "b": 5.449, "c": 4.696}, "sites": [["Mn", "2a", 0.25, 0.25, 0.1649], ["Ir", "2b", 0.25, 0.75, 0.1635], ["Ir", "4e", 0.25, 0.5011, 0.6679]], "relaxed_in": "r²SCAN", "starting_structure": "a calculated one from the Alexandria database"}, "ground_state": {"method": "r²SCAN", "program": "dft", "energy_above_hull_meV_per_atom": 58}, "notes_on_the_results": {"notes": ["By their coarse meshes of k-points, the list's energies can be several meV off.", "Another structure of this formula, one built by analogy with a form of FeIr₃, in space group I4/mmm, lies 42 meV per atom below the crystal.", "Spins are parallel out to 4.35 Å, and opposed in all of the Mn–Mn pairs at 4.70 Å and in none at 5.45 Å. The spins form (001) layers 1.6 to 3.1 Å apart, two up and two down.", "This is the lowest state found from 11 collinear starts. The list's distances and energies, per Mn, are from rougher runs with fewer k-points, on the structure relaxed from parallel spins. With the two compared states relaxed and with the full k-points, this state lies 148 meV per Mn below parallel spins. The list leaves out further states, from −95 up."]}}